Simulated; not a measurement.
{"formula": "IrGe", "space_group": "Pnma", "property": "vacancy", "of": {"defect": "Ir vacancy", "charge": 0}, "method": {"name": "r²SCAN supercell, relaxed in a fixed cell", "program": "dft", "known_error": "In 25 pure metals the vacancy's energy was 0.3 eV from the measured one on average and up to 1.1 eV off; no alloy or metallic compound was checked, and of magnetic compounds only two oxides, whose O vacancies were 0.3 and 0.9 eV too high."}, "notes": ["It is in a supercell of 64 atoms that repeats every 11.0 Å.", "In the compound the chemical potential of Ir is at most its element's, and wherever it is lower, the vacancy costs less by as much.", "The values leave out spin–orbit coupling."], "caution": "The crystal's structure or ground state is in some doubt; see the notes after the results.", "values": {"formation_energy_with_its_atom_put_in_its_element_eV": 0.71, "the_same_with_no_atom_moved_eV": 1.09, "element_as": "fcc Ir (space group Fm-3m)", "change_of_net_moment_muB": 0.0}, "structure": {"cell": {"a": 5.569, "b": 3.577, "c": 6.278}, "sites": [["Ir", "4c", 0.0013, 0.25, 0.2094], ["Ge", "4c", 0.1935, 0.25, 0.5785]], "relaxed_in": "r²SCAN", "starting_structure": "a measured one from the Crystallography Open Database"}, "ground_state": {"method": "r²SCAN", "program": "dft", "energy_above_hull_meV_per_atom": 0, "magnetic_order": "none"}, "notes_on_the_results": {"notes": ["Relaxing moves the nearest atoms: 6 Ge by between 0.18 Å inwards and 0.05 Å outwards; 2 Ir by 0.05 Å inwards on average.", "A learned potential (PET-OMat) gave DFT its first guess, and found no other low minimum by pushing the atoms around this vacancy.", "The remaining notes are on the crystal's structure and ground state.", "Learned potentials relaxed some other structures of this formula and put them higher, and DFT didn't calculate them, so one may still be lower."]}, "run_times": {"this_property": ["The learned potential PET-OMat, relaxations of a supercell with a vacancy (63 atoms, 1 defect position): 25 s on 16 vCPUs (AMD EPYC).", "r²SCAN relaxation in a fixed cell, 2 runs (16 k-points, 5 steps): 63 s (64 atoms) and 64 s (63 atoms) on 16 vCPUs (AMD EPYC).", "r²SCAN single point, 5 runs: from 10 s (8 atoms, 1,152 k-points) to 3.5 min (63 atoms, 144 k-points) on 16 vCPUs (AMD EPYC), summing to 7.0 min.", "r²SCAN single point (8 atoms, 128 k-points): 8 s on 4 vCPUs (AMD EPYC).", "Together these used 2.5 vCPU-hours.", "Its runs, timed or not, include those on the perfect crystal, but not any shared ones behind its element's energy."]}}